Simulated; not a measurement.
{"material": "Tl(0001) on Ca-ended CaSnO₃(010) (orthorhombic perovskite structure)", "family": "metal films on oxides and halides", "design": {"metal": "Tl(0001)", "substrate": "CaSnO3(010):Ca"}, "interface": "Tl(0001) on Ca-ended CaSnO₃(010) (orthorhombic perovskite structure)", "metal_structure": "hcp", "model": "A clean film on a clean face, at 0 K. It is strained to a common cell with at least six of its atoms to a layer, and never to a smaller one or a multiple of that, even where the two lattices match, so it usually meets the face at many different sites. The work of adhesion is the work to part them, or twice the metal's surface energy if that is less. The contact angle follows from it by the Young–Dupré equation.", "method": "r²SCAN+rVV10 with PAW at 450 eV, in the DFT code. The learned potential PET-MAD searched for the face's reconstruction and the film's placing, and DFT relaxed the lowest that it found, with the ceramic's lower half held and the film's outer layers rigid. There is no dipole correction. Each material's crystal and surface energy, and an insulator's band edges, were calculated once beforehand, and aren't among this design's timed runs.", "check_against_measurements": {"summary": "The work of adhesion was compared with published wetting, mostly read at second hand (Harding 1970, Ogino 1973, Li 1992, Gladkikh 2015, and others). Nearly all is of liquid drops, whose works were divided by 0.78, the median ratio of the liquids' measured tensions to the calculated surface energies. On 46 pairs, changes were 0.73 J/m² off, against 0.84 for predicting none, but changes of substrate alone were no better than predicting none, and Fe, Co and Ni on silica came out about 1 J/m² too low. So the least change is supported only for a change of metal. A single contact angle, fitted to all pairs, does better, at 0.60. Pairs that reacted in the laboratory were left out, though some are allowed here, such as Ti on MgO. The angle was not scored, and the height and the barrier are unchecked. Three pairs that were found later, on Y₂O₃ and BaTiO₃, were missed by 0.4 to 0.6 J/m², and leave those figures nearly as they are. Only 16 of the listed crystals were compared, so the rest are unchecked, as are films of Sb, Bi and compounds.", "properties": {"work of adhesion": {"bar": "missed, with an error in a change of 0.73 J/m² where at most 0.45 was allowed, and 73% of signs right where 80% were needed", "least_change_taken_as_resolved": "0.8 J/m²"}}, "failed": {"a work of adhesion's change between two substrates": "an error in a change of 0.68 J/m², against a bar of 0.45 and 0.60 for predicting no change"}}, "warnings": ["This face's ending names its highest atoms, or an ionic crystal's highest cation, which needn't make up its whole outer plane.", "A barrier below about 1 eV may be no barrier at all, since r²SCAN's Fermi level stops near its own conduction edge, which lies up to 0.8 eV below HSE06's."], "work_of_adhesion_J_per_m2": 0.58, "work_to_part_J_per_m2": 0.58, "work_to_part_before_sides_relax_J_per_m2": 0.66, "work_to_part_by_PET_MAD_J_per_m2": 0.42, "given_back_as_sides_relax_J_per_m2": {"film": 0.07, "ceramic": 0.02}, "contact_angle_degrees": 77, "metal_surface_energy_J_per_m2": 0.47, "ceramic_surface_energy_mean_of_both_faces_J_per_m2": 1.57, "first_layer_above_highest_ceramic_atom_angstrom": 2.79, "first_layer_to_nearest_ceramic_atom": {"Tl–Ca": {"least_angstrom": 3.33, "mean_angstrom": 3.45, "film_atoms": 6, "film_atoms_near_the_least": 6, "near_means_within_angstrom": 0.35}, "Tl–O": {"least_angstrom": 2.62, "mean_angstrom": 3.21, "film_atoms": 6, "film_atoms_near_the_least": 4, "near_means_within_angstrom": 0.35}, "Tl–Sn": {"least_angstrom": 4.45, "mean_angstrom": 4.96, "film_atoms": 6, "film_atoms_near_the_least": 2, "near_means_within_angstrom": 0.35}}, "in_the_top_angstrom_of_a_cell_of_the_bare_face": "2 O and 2 Ca", "area_angstrom2": 62.3, "film_principal_strains": [0.0505, -0.0617], "angle_as_laid_between_film_shortest_in_plane_bond_and_face_shortest_repeat_degrees": 0.0, "k_mesh": [5, 3, 1], "electron_barrier_with_HSE06_edges_eV": 0.79, "ceramic_HSE06_gap_on_its_mesh_eV": 4.28, "barrier_range_over_the_middle_atoms_eV": 0.25, "barrier_definition": "The bulk's HSE06 conduction edge, lined up on the electrostatic potential at the slab's middle atoms, less the slab's r²SCAN+rVV10 Fermi level. The range is the span of those atoms' line-ups. That span is between single sites of a thin, relaxed slab, and isn't the mean's error. In 173 test designs the innermost atoms alone moved the mean by at most about 0.25 eV.", "bulk_HSE06_and_r2SCAN_edges_seconds_on_16_CPUs": 194, "crystals": ["CaSnO₃ is indexed in Pnma, with a = 5.670 Å, b = 7.870 Å, c = 5.498 Å, as DFT relaxed it. It started from the Crystallography Open Database's entry 9015404, which PET-MAD relaxed first."], "structure_relaxed_by_PET_MAD": {"cell_angstrom": [[0.0, 5.67, 0.0], [-10.995, 0.0, 0.0], [0.0, 0.0, 36.568]], "elements": ["Ca", "Ca", "Ca", "Ca", "O", "O", "O", "O", "O", "O", "O", "O", "Sn", "Sn", "Sn", "Sn", "O", "O", "O", "O", "Ca", "Ca", "Ca", "Ca", "O", "O", "O", "O", "O", "O", "O", "O", "Sn", "Sn", "Sn", "Sn", "O", "O", "O", "O", "Ca", "Ca", "Ca", "Ca", "O", "O", "O", "O", "O", "O", "O", "O", "Sn", "Sn", "Sn", "Sn", "O", "O", "O", "O", "Ca", "Ca", "Ca", "Ca", "O", "O", "O", "O", "O", "O", "O", "O", "Sn", "Sn", "Sn", "Sn", "O", "O", "O", "O", "Tl", "Tl", "Tl", "Tl", "Tl", "Tl", "Tl", "Tl", "Tl", "Tl", "Tl", "Tl", "Tl", "Tl", "Tl", "Tl", "Tl", "Tl", "Tl", "Tl", "Tl", "Tl", "Tl", "Tl"], "positions_angstrom": [[-2.686, 5.33, 19.581], [-8.192, 5.343, 19.475], [-5.576, 2.499, 19.583], [-0.062, 2.508, 19.478], [-2.242, 3.064, 19.747], [-7.777, 3.055, 19.733], [-0.486, 0.222, 19.732], [-6.011, 0.23, 19.749], [-3.814, 1.126, 18.209], [-9.339, 1.153, 18.174], [-4.436, 3.964, 18.216], [-9.913, 3.989, 18.171], [-2.77, 2.834, 17.761], [-8.253, 2.833, 17.731], [-5.485, 5.669, 17.762], [-11.0, 5.671, 17.731], [-1.721, 4.588, 17.358], [-7.212, 4.592, 17.355], [-1.042, 1.76, 17.354], [-6.533, 1.754, 17.364], [-2.693, 0.296, 15.725], [-8.185, 0.293, 15.71], [-0.068, 3.131, 15.712], [-5.562, 3.132, 15.726], [-3.308, 2.616, 15.782], [-8.801, 2.616, 15.766], [-4.947, 5.451, 15.784], [-10.446, 5.454, 15.767], [-1.098, 1.673, 14.228], [-6.594, 1.671, 14.232], [-1.657, 4.507, 14.231], [-7.151, 4.506, 14.227], [-5.503, -0.011, 13.774], [-11.005, -0.01, 13.768], [-2.746, 2.824, 13.773], [-8.241, 2.823, 13.766], [-4.428, 3.947, 13.393], [-9.925, 3.946, 13.391], [-3.821, 1.111, 13.393], [-9.318, 1.11, 13.39], [-2.827, 5.364, 11.799], [-8.324, 5.364, 11.799], [-5.42, 2.528, 11.799], [-10.917, 2.528, 11.799], [-2.176, 3.053, 11.799], [-7.674, 3.053, 11.799], [-0.573, 0.218, 11.799], [-6.07, 0.218, 11.799], [-3.844, 1.143, 10.271], [-9.342, 1.143, 10.271], [-4.403, 3.978, 10.271], [-9.901, 3.978, 10.271], [-2.749, 2.826, 9.84], [-8.247, 2.826, 9.84], [-5.498, 5.661, 9.84], [-0.001, 5.661, 9.84], [-1.65, 4.507, 9.361], [-7.147, 4.507, 9.361], [-1.101, 1.672, 9.36], [-6.598, 1.672, 9.36], [-2.634, 0.289, 7.794], [-8.132, 0.289, 7.794], [-0.117, 3.124, 7.794], [-5.614, 3.124, 7.794], [-3.335, 2.62, 7.878], [-8.832, 2.62, 7.878], [-4.914, 5.455, 7.878], [-10.412, 5.455, 7.878], [-1.174, 1.606, 6.255], [-6.672, 1.606, 6.255], [-1.578, 4.441, 6.255], [-7.075, 4.441, 6.255], [-5.401, 0.029, 5.933], [-10.898, 0.029, 5.933], [-2.848, 2.864, 5.933], [-8.346, 2.864, 5.933], [-4.482, 3.944, 5.5], [-9.98, 3.944, 5.5], [-3.767, 1.109, 5.5], [-9.265, 1.109, 5.5], [-8.518, 8.4, 22.114], [-6.525, 5.648, 22.326], [-12.761, 8.473, 22.316], [-10.762, 5.557, 22.115], [-16.06, 8.518, 23.008], [-14.208, 5.675, 23.018], [-8.748, 5.27, 25.331], [-7.019, 8.091, 25.531], [-12.304, 5.254, 25.545], [-10.585, 8.105, 25.323], [-16.14, 5.261, 25.606], [-14.186, 8.097, 25.611], [-8.762, 8.653, 28.31], [-6.929, 5.818, 28.31], [-12.427, 8.653, 28.31], [-10.594, 5.818, 28.31], [-16.092, 8.653, 28.31], [-14.26, 5.818, 28.31], [-8.762, 4.873, 31.068], [-6.929, 7.708, 31.068], [-12.427, 4.873, 31.068], [-10.594, 7.708, 31.068], [-16.092, 4.873, 31.068], [-14.26, 7.708, 31.068]]}, "structure_relaxed_by_DFT": {"cell_angstrom": [[0.0, 5.67, 0.0], [-10.995, 0.0, 0.0], [0.0, 0.0, 36.568]], "elements": ["Ca", "Ca", "Ca", "Ca", "O", "O", "O", "O", "O", "O", "O", "O", "Sn", "Sn", "Sn", "Sn", "O", "O", "O", "O", "Ca", "Ca", "Ca", "Ca", "O", "O", "O", "O", "O", "O", "O", "O", "Sn", "Sn", "Sn", "Sn", "O", "O", "O", "O", "Ca", "Ca", "Ca", "Ca", "O", "O", "O", "O", "O", "O", "O", "O", "Sn", "Sn", "Sn", "Sn", "O", "O", "O", "O", "Ca", "Ca", "Ca", "Ca", "O", "O", "O", "O", "O", "O", "O", "O", "Sn", "Sn", "Sn", "Sn", "O", "O", "O", "O", "Tl", "Tl", "Tl", "Tl", "Tl", "Tl", "Tl", "Tl", "Tl", "Tl", "Tl", "Tl", "Tl", "Tl", "Tl", "Tl", "Tl", "Tl", "Tl", "Tl", "Tl", "Tl", "Tl", "Tl"], "positions_angstrom": [[-2.674, 5.32, 19.549], [-8.186, 5.328, 19.481], [-5.577, 2.482, 19.553], [-0.062, 2.493, 19.479], [-2.223, 3.073, 19.675], [-7.761, 3.061, 19.67], [-0.49, 0.226, 19.67], [-6.026, 0.237, 19.672], [-3.806, 1.113, 18.154], [-9.316, 1.124, 18.122], [-4.444, 3.946, 18.154], [-9.929, 3.959, 18.121], [-2.762, 2.829, 17.73], [-8.251, 2.827, 17.704], [-5.489, 5.664, 17.73], [-10.993, 5.662, 17.704], [-1.698, 4.564, 17.284], [-7.196, 4.565, 17.286], [-1.053, 1.73, 17.287], [-6.553, 1.728, 17.281], [-2.679, 0.312, 15.724], [-8.169, 0.312, 15.717], [-0.079, 3.146, 15.718], [-5.569, 3.147, 15.725], [-3.316, 2.616, 15.748], [-8.819, 2.614, 15.734], [-4.932, 5.451, 15.749], [-10.426, 5.45, 15.735], [-1.087, 1.693, 14.197], [-6.583, 1.694, 14.197], [-1.665, 4.529, 14.197], [-7.161, 4.529, 14.197], [-5.498, -0.001, 13.771], [-10.996, -0.001, 13.766], [-2.749, 2.835, 13.771], [-8.246, 2.834, 13.766], [-4.418, 3.967, 13.354], [-9.915, 3.968, 13.347], [-3.829, 1.132, 13.354], [-9.328, 1.132, 13.347], [-2.827, 5.364, 11.799], [-8.324, 5.364, 11.799], [-5.42, 2.528, 11.799], [-10.917, 2.528, 11.799], [-2.176, 3.053, 11.799], [-7.674, 3.053, 11.799], [-0.573, 0.218, 11.799], [-6.07, 0.218, 11.799], [-3.844, 1.143, 10.271], [-9.342, 1.143, 10.271], [-4.403, 3.978, 10.271], [-9.901, 3.978, 10.271], [-2.749, 2.826, 9.84], [-8.247, 2.826, 9.84], [-5.498, 5.661, 9.84], [-0.001, 5.661, 9.84], [-1.65, 4.507, 9.361], [-7.147, 4.507, 9.361], [-1.101, 1.672, 9.36], [-6.598, 1.672, 9.36], [-2.634, 0.289, 7.794], [-8.132, 0.289, 7.794], [-0.117, 3.124, 7.794], [-5.614, 3.124, 7.794], [-3.335, 2.62, 7.878], [-8.832, 2.62, 7.878], [-4.914, 5.455, 7.878], [-10.412, 5.455, 7.878], [-1.174, 1.606, 6.255], [-6.672, 1.606, 6.255], [-1.578, 4.441, 6.255], [-7.075, 4.441, 6.255], [-5.401, 0.029, 5.933], [-10.898, 0.029, 5.933], [-2.848, 2.864, 5.933], [-8.346, 2.864, 5.933], [-4.482, 3.944, 5.5], [-9.98, 3.944, 5.5], [-3.767, 1.109, 5.5], [-9.265, 1.109, 5.5], [-8.604, 8.484, 22.142], [-6.708, 5.72, 22.439], [-12.609, 8.555, 22.409], [-10.688, 5.65, 22.149], [-16.064, 8.582, 22.834], [-14.25, 5.748, 22.82], [-8.772, 5.119, 25.098], [-7.041, 7.948, 25.223], [-12.286, 5.111, 25.217], [-10.553, 7.955, 25.092], [-16.126, 5.149, 25.323], [-14.185, 7.982, 25.32], [-8.751, 8.664, 27.872], [-6.918, 5.829, 27.872], [-12.416, 8.664, 27.872], [-10.584, 5.829, 27.872], [-16.081, 8.664, 27.872], [-14.248, 5.829, 27.872], [-8.751, 4.884, 30.63], [-6.918, 7.719, 30.63], [-12.416, 4.884, 30.63], [-10.584, 7.719, 30.63], [-16.081, 4.884, 30.63], [-14.248, 7.719, 30.63]]}, "run_times": ["search of a film's placings with PET-MAD (104 atoms): 93 s on 16 vCPUs (AMD EPYC).", "r²SCAN+rVV10 relaxation of a slab, 5 runs (24 to 104 atoms): 42 to 320 s each on 16 vCPUs (AMD EPYC).", "r²SCAN+rVV10 levels of a slab (104 atoms): 92 s on 16 vCPUs (AMD EPYC)."]}